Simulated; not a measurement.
{"fragment": "HCOOH", "formula": "CH2O2", "covered_by": "PhEt*, 2 in the cell, or 1.2 a nm²", "abbreviations": {"PhEt": "ethylbenzene, C8H10"}, "face": "Mo(321)", "about": "Part of a network of reactions for the thermal atomic layer deposition of Mo on itself. The slab was cut from the crystal at rev-vdW-DF2's lattice (a = 3.149 Å), and is 8.2 Å thick, with its lowest 45% of atoms held. It has narrow (110) terraces, between close-packed steps. In rev-vdW-DF2's tests of this slab with Cl, CO and an adatom, a finer k-mesh than the energies' moved an energy of adsorption by up to 0.02 eV (0.9%), a wider cell (where the site was the same) by 0.010 eV (0.5%), and more held layers by 0.007 eV (0.4%), where the percentages are of those energies' mean size.", "method": "Plane-wave PAW DFT in our DFT code. rev-vdW-DF2 made the structures and vibrations, from starts that learned potentials proposed, and r²SCAN+rVV10, optB88-vdW and RPBE are single points on those structures. optB88-vdW is close kin to rev-vdW-DF2, so their agreement shows little. RPBE has no dispersion, so it binds large fragments too weakly, to the slab and to each other. A star marks what is adsorbed. Energies are electronic, with no zero-point energy unless they say so. PET-MAD ran with D3 dispersion. The slab is Mo99, with its lowest 45 atoms held, in a cell of 1.67 nm² by 27.5 Å, with a dipole correction. Its k-mesh is 2×2 shifted for structures and 2×2 shifted for energies, which are extrapolated from a Gaussian smearing of 0.2 eV. Each energy had a search for lower electronic states. rev-vdW-DF2's also tested for a magnet, and the other methods have spin only where it found one. In a bond or a structure the slab's atoms are marked (s) and the layer's (l), and z is from the slab's highest atom under the layer alone. Atoms count as bonded within 1.22 times the sum of their covalent radii plus 0.1 Å, and hollows of different stacking aren't told apart. Wavenumbers are with the slab held still, so by the reduced mass the stretch of a bond to one of its atoms is too low, by up to about half where that atom is much the lighter. The layer is held still too, so the stretch of a heavy atom's bond to one of its light atoms can be several times too low. The layer's copies are spectators, and whatever the equation names is added to them. Every structure has that same count, which stay whole on the slab but are arranged anew, and its energy is taken against the layer alone, as its own search arranged it, which needn't be the lowest way. What is added can squeeze the spectators into the rest of a small cell, which can cost more than on a wide face at this coverage. Only a metal atom that is added, bare or in a complex, may bond to spectators, and not if one of its ligands is their like. Any other bond to one counts as another species, and so as another step. Whether such a layer would form, or last at a process's temperature, isn't tested here.", "the_layer_alone_in_rev-vdW-DF2": {"copies_by_their_bonds": {"C to 1 Mo (×2); C to 2 Mo (×4)": 1, "C to 1 Mo (×3); C to 2 Mo (×4); H to 1 Mo": 1}}, "known_errors": ["Against 9 binding energies of H, O and small molecules on Ru, Rh and Ir, derived from measurements, the mean absolute error was 0.33 eV (29% of the mean size) in rev-vdW-DF2, 0.49 (43%) in r²SCAN+rVV10, 0.33 (29%) in optB88-vdW and 0.29 (25%) in RPBE. In rev-vdW-DF2, all of them were too strong. RPBE's error is mostly that of NH₃ and two alkanes, which it binds too weakly or not at all. In rev-vdW-DF2, 7 differences between them of over 0.2 eV (0.61 on average) were 25% off, and 100% had the right sign. So rev-vdW-DF2 missed our pass mark (0.2 eV and 25%, with differences under 50% off and 85% right in sign). Trends between faces are barely tested. No measured case had a halogen, a precursor or a large ligand, or was on Mo or a compound.", "That check is of clean faces. Among spectators only two values were checked, water's binding among O on Ru and CO's barrier to burning among O on Rh (with 0.44 of a layer, against the measured 0.5), and the mean absolute error was 0.18 eV (20% of the mean size) in rev-vdW-DF2, 0.33 (37%) in r²SCAN+rVV10, 0.18 (21%) in optB88-vdW and 0.27 (30%) in RPBE. These are too few for a pass.", "A lower arrangement may exist. A fragment that is no step's reactant has seldom had such a start.", "Of 161 random states and tops on covered faces, a search twice as long from another seed found one lower by over 0.1 eV for 29 (18%), by 1.12 eV at most, and only a higher one for 25. It found one for 1 of the 2 that had none.", "In 14 random cases with no spin in the narrower cells, VASP's r²SCAN+rVV10 gave the saddles' heights over their two ends within 0.008 eV of this program's on average (1.0% of their mean size), and 0.04 eV at worst."], "search": "The learned potential PET-MAD relaxed 65 starts, and then 32 changes to the lowest. Some were set aside, as it broke up (1 start). Another learned potential relaxed the lowest again. DFT relaxed 4 of the proposed structures.", "reaction": "HCOOH(g) → HCOOH*", "its_energy_eV": {"covered": {"rev-vdW-DF2": -1.83, "r²SCAN+rVV10": -2.13, "optB88-vdW": -1.85, "RPBE": -0.95, "range": "1.18 eV, 70% of their mean size (0.30 eV without RPBE)", "signs": "agree"}, "clean": {"rev-vdW-DF2": -1.76, "r²SCAN+rVV10": -2.05, "optB88-vdW": -1.76, "RPBE": -1.07}}, "rise_from_the_clean_face_eV": {"rev-vdW-DF2": -0.07, "r²SCAN+rVV10": -0.08, "optB88-vdW": -0.08, "RPBE": 0.12, "range": "0.20 eV, of values near zero (0.01 eV without RPBE)", "signs": "differ, but only by RPBE's"}, "in_rev-vdW-DF2": {"bonded": "O to 1 Mo (×2); C to 2 Mo", "bonded_on_the_clean_face": "O to 1 Mo (×2); C to 2 Mo", "bonds_to_the_slab_Å": {"O1–Mo(s)": [2.02], "C2–Mo(s)": [2.29, 2.34], "O4–Mo(s)": [2.3]}, "own_bonds_Å": {"O1–C2": 1.35, "C2–H3": 1.1, "C2–O4": 1.46, "O4–H5": 0.99}, "bader_charge_e": -0.85, "bader_charges_e": {"O1": -1.08, "C2": 0.67, "H3": 0.05, "O4": -1.04, "H5": 0.55}, "work_function_eV": {"the_layer_alone": 3.6, "with_it": 3.69}, "wavenumbers_cm-1": "71 120 153 254 399 430 497 562 795 1001 1052 1190 1310 2953 3380", "to_the_nearest_spectators_Å": ["H5–H(l) 2.36", "O1–H(l) 2.75"], "structure_Å": "O1 0.00 0.00 1.98; C2 -0.89 -1.01 1.85; H3 -0.74 -1.86 2.53; O4 -2.29 -0.64 1.98; H5 -2.40 0.26 1.59; Mo(s) 0.43 -0.34 0.04; Mo(s) -1.98 -1.69 -0.04; H(l) -4.59 0.95 2.13; H(l) -0.30 2.70 1.55"}, "notes": ["Some of the clean face's values are from a cell of another width."], "run_times": ["a search for a fragment's layers with the learned potential PET-MAD (225 atoms): 5,498 s on 16 vCPUs (AMD EPYC).", "anneals by molecular dynamics, and relaxations with a learned potential, and not DFT (135 atoms): 91 s on one shared H100.", "relaxations with a learned potential, and not DFT, 2 runs (135 to 140 atoms): 1 to 3 s each on one shared H100.", "rev-vdW-DF2 relaxation of a slab in our DFT code, 8 runs (135 to 140 atoms): 321 to 904 s each on 16 vCPUs (AMD EPYC, Intel Xeon).", "rev-vdW-DF2 single point on a slab in our DFT code, with a search for lower electronic states, 3 runs (135 to 140 atoms): 79 to 937 s each on 16 vCPUs (AMD EPYC, Intel Xeon).", "a search for a fragment's poses with the learned potential PET-MAD (104 atoms): 499 s on 16 vCPUs (Intel Xeon).", "a search for a fragment's poses among spectators with the learned potential PET-MAD (140 atoms): 814 s on 16 vCPUs (Intel Xeon).", "r²SCAN+rVV10 single point on a slab in our DFT code, with a search for lower electronic states, 2 runs (135 to 140 atoms): 356 to 502 s each on 16 vCPUs (AMD EPYC).", "optB88-vdW single point on a slab in our DFT code, with a search for lower electronic states, 2 runs (135 to 140 atoms): 76 to 86 s each on 16 vCPUs (AMD EPYC).", "RPBE single point on a slab in our DFT code, with a search for lower electronic states, 2 runs (135 to 140 atoms): 57 to 60 s each on 16 vCPUs (AMD EPYC).", "rev-vdW-DF2 force constants of an adsorbate by finite differences in our DFT code (140 atoms): 1,206 s on 16 vCPUs (AMD EPYC)."]}